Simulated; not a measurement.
{"formula": "Ti2VCo", "space_group": "P4/mmm", "property": "altermagnetism and spin splitting", "method": {"name": "r²SCAN", "program": "dft", "known_error": "Its classing of a given order agreed with a second analysis for all 137 antiferromagnets in our tests, so it is as sure as the calculated order and structure."}, "notes": ["The remaining notes are on the crystal's structure and ground state.", "r²SCAN puts the magnetic metals Cr, Fe and Co too low in energy beside many of their compounds, so one that has been made can seem unstable, most of all where that element is among its competing phases.", "r²SCAN can give a metal moments that are too large, or that the real one lacks, and can choose the wrong order."], "caution": "The crystal's structure or ground state is in some doubt; see the notes after the results.", "values": {"is_altermagnet": false, "largest_spin_moment_within_a_sphere_μB": 1.85}, "structure": {"cell": {"a": 3.051, "c": 6.234}, "sites": [["Ti", "2g", 0, 0, 0.264], ["V", "1c", 0.5, 0.5, 0], ["Co", "1d", 0.5, 0.5, 0.5]], "relaxed_in": "r²SCAN", "starting_structure": "a calculated one from the Alexandria database"}, "ground_state": {"method": "r²SCAN", "program": "dft", "energy_above_hull_meV_per_atom": 6, "magnetic_order": "antiferromagnetic", "kind_of_order_is_decided_in_this_method": false}, "notes_on_the_results": {"notes": ["In the calculated order, spins are opposed in all of the V–V pairs at 3.05 Å and in half of the Co–V pairs at 3.12 Å. The real crystal's pattern can be another.", "It isn't an altermagnet, since a translation takes one spin's atoms to the other's, which makes the two spins' bands the same at every k-point. None of the orders that were searched is one.", "The remaining notes are on the crystal's structure and ground state.", "Learned potentials relaxed some other structures of this formula and put them higher, and DFT didn't calculate them, so one may still be lower.", "The magnetic order is undecided, since the lowest states are too close to rank with confidence.", "In its magnetic order, a distortion shifts atoms by up to 0.02 Å, which is averaged out in the structure that is given."]}}